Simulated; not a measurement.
{"formula": "GaF3", "space_group": "Cmcm", "property": "infrared spectrum", "method": {"name": "r²SCAN, from the harmonic vibrations at Γ and the Born charges", "program": "dft", "known_error": "In our tests of r²SCAN on 200 measured infrared and Raman lines of 41 crystals, half of the frequencies were within 1.6% and nine in ten within 7%, soft ones worst, but no intensity was compared with a measurement."}, "notes": ["By symmetry, the optical modes are 8Ag + 7B1g + 5B2g + 7B3g, seen in Raman spectra alone; 11B1u + 12B2u + 10B3u, seen in infrared spectra alone; and 9Au, seen in neither.", "Only a few kinds of bond are examined in naming a mode's motion, so it may also stretch others.", "The lines are at their harmonic, transverse frequencies. Stability away from Γ wasn't calculated. Intensities are areas, averaged over directions and for a mole of the formula as it's written. A relative one has the largest as 100, and is null where symmetry forbids the line. Brackets give the direction of the field that is absorbed. Only the main shares of the kinetic energy are given.", "The remaining notes are on the crystal's structure and ground state.", "The gap of a halide in r²SCAN is typically 25 to 35% too narrow, by our tests."], "caution": "Some of these results are doubtful; see the notes after them.", "structure": {"cell": {"a": 7.204, "b": 12.325, "c": 7.284}, "sites": [["Ga", "4a", 0, 0, 0], ["Ga", "8d", 0.25, 0.25, 0], ["F", "4c", 0, 0.0413, 0.25], ["F", "8f", 0, 0.2841, 0.0512], ["F", "8g", 0.2098, 0.7163, 0.25], ["F", "16h", 0.1862, 0.104, 0.5468]], "relaxed_in": "r²SCAN", "starting_structure": "a calculated one from the Materials Cloud three-dimensional crystals database, as copied in the data set Massive Atomic Diversity"}, "values": {"infrared_active_lines": 33, "strongest_line_cm-1": 557, "its_intensity_km_per_mol": 193, "total_intensity_km_per_mol": 1058, "highest_polar_longitudinal_frequency_cm-1": 661, "lines": [{"frequency_cm-1": 77, "symmetry": "Au", "relative_intensity": null, "raman_active": false, "kinetic_energy": "Ga 60%, F 40%"}, {"frequency_cm-1": 81, "symmetry": "B1u (∥ c)", "relative_intensity": 0, "raman_active": false, "kinetic_energy": "Ga 61%, F 39%"}, {"frequency_cm-1": 89, "symmetry": "B1g", "relative_intensity": null, "raman_active": true, "kinetic_energy": "F 100%"}, {"frequency_cm-1": 99, "symmetry": "B3u (∥ a)", "relative_intensity": 0, "raman_active": false, "kinetic_energy": "Ga 63%, F 37%"}, {"frequency_cm-1": 103, "symmetry": "Au", "relative_intensity": null, "raman_active": false, "kinetic_energy": "Ga 73%, F 27%"}, {"frequency_cm-1": 103, "symmetry": "B1u (∥ c)", "relative_intensity": 0, "raman_active": false, "kinetic_energy": "Ga 72%, F 28%"}, {"frequency_cm-1": 112, "symmetry": "Ag", "relative_intensity": null, "raman_active": true, "kinetic_energy": "F 100%"}, {"frequency_cm-1": 138, "symmetry": "Au", "relative_intensity": null, "raman_active": false, "kinetic_energy": "Ga 89%"}, {"frequency_cm-1": 154, "symmetry": "B3u (∥ a)", "relative_intensity": 1, "raman_active": false, "kinetic_energy": "F 71%, Ga 29%"}, {"frequency_cm-1": 158, "symmetry": "Ag", "relative_intensity": null, "raman_active": true, "kinetic_energy": "F 100%"}, {"frequency_cm-1": 159, "symmetry": "B2u (∥ b)", "relative_intensity": 4, "raman_active": false, "kinetic_energy": "F 67%, Ga 33%"}, {"frequency_cm-1": 170, "symmetry": "B2g", "relative_intensity": null, "raman_active": true, "kinetic_energy": "F 100%"}, {"frequency_cm-1": 177, "symmetry": "B1u (∥ c)", "relative_intensity": 0, "raman_active": false, "kinetic_energy": "Ga 53%, F 47%"}, {"frequency_cm-1": 179, "symmetry": "Au", "relative_intensity": null, "raman_active": false, "kinetic_energy": "Ga 54%, F 46%"}, {"frequency_cm-1": 187, "symmetry": "B2u (∥ b)", "relative_intensity": 0, "raman_active": false, "kinetic_energy": "F 81%, Ga 19%"}, {"frequency_cm-1": 189, "symmetry": "B3g", "relative_intensity": null, "raman_active": true, "kinetic_energy": "F 100%"}, {"frequency_cm-1": 190, "symmetry": "B1g", "relative_intensity": null, "raman_active": true, "kinetic_energy": "F 100%"}, {"frequency_cm-1": 192, "symmetry": "B3u (∥ a)", "relative_intensity": 0, "raman_active": false, "kinetic_energy": "F 76%, Ga 24%"}, {"frequency_cm-1": 195, "symmetry": "B1u (∥ c)", "relative_intensity": 0, "raman_active": false, "kinetic_energy": "F 81%, Ga 19%"}, {"frequency_cm-1": 201, "symmetry": "B2u (∥ b)", "relative_intensity": 20, "raman_active": false, "kinetic_energy": "F 68%, Ga 32%"}, {"frequency_cm-1": 205, "symmetry": "Au", "relative_intensity": null, "raman_active": false, "kinetic_energy": "F 77%, Ga 23%"}, {"frequency_cm-1": 206, "symmetry": "B3u (∥ a)", "relative_intensity": 44, "raman_active": false, "kinetic_energy": "F 63%, Ga 37%"}, {"frequency_cm-1": 207, "symmetry": "B2u (∥ b)", "relative_intensity": 1, "raman_active": false, "kinetic_energy": "F 78%, Ga 22%"}, {"frequency_cm-1": 216, "symmetry": "B3g", "relative_intensity": null, "raman_active": true, "kinetic_energy": "F 100%"}, {"frequency_cm-1": 221, "symmetry": "B1u (∥ c)", "relative_intensity": 70, "raman_active": false, "kinetic_energy": "F 62%, Ga 38%"}, {"frequency_cm-1": 222, "symmetry": "B1g", "relative_intensity": null, "raman_active": true, "kinetic_energy": "F 100%"}, {"frequency_cm-1": 226, "symmetry": "Ag", "relative_intensity": null, "raman_active": true, "kinetic_energy": "F 100%"}, {"frequency_cm-1": 228, "symmetry": "B3u (∥ a)", "relative_intensity": 7, "raman_active": false, "kinetic_energy": "F 81%, Ga 19%"}, {"frequency_cm-1": 233, "symmetry": "B2u (∥ b)", "relative_intensity": 18, "raman_active": false, "kinetic_energy": "F 75%, Ga 25%"}, {"frequency_cm-1": 238, "symmetry": "Ag", "relative_intensity": null, "raman_active": true, "kinetic_energy": "F 100%"}, {"frequency_cm-1": 243, "symmetry": "B3g", "relative_intensity": null, "raman_active": true, "kinetic_energy": "F 100%"}, {"frequency_cm-1": 246, "symmetry": "B3u (∥ a)", "relative_intensity": 1, "raman_active": false, "kinetic_energy": "F 88%"}, {"frequency_cm-1": 257, "symmetry": "B1g", "relative_intensity": null, "raman_active": true, "kinetic_energy": "F 100%"}, {"frequency_cm-1": 260, "symmetry": "B2u (∥ b)", "relative_intensity": 9, "raman_active": false, "kinetic_energy": "F 90%"}, {"frequency_cm-1": 266, "symmetry": "B2g", "relative_intensity": null, "raman_active": true, "kinetic_energy": "F 100%"}, {"frequency_cm-1": 286, "symmetry": "B1u (∥ c)", "relative_intensity": 0, "raman_active": false, "kinetic_energy": "F 68%, Ga 32%"}, {"frequency_cm-1": 307, "symmetry": "B2u (∥ b)", "relative_intensity": 3, "raman_active": false, "kinetic_energy": "F 72%, Ga 28%"}, {"frequency_cm-1": 318, "symmetry": "Ag", "relative_intensity": null, "raman_active": true, "kinetic_energy": "F 100%"}, {"frequency_cm-1": 322, "symmetry": "B1g", "relative_intensity": null, "raman_active": true, "kinetic_energy": "F 100%"}, {"frequency_cm-1": 326, "symmetry": "Ag", "relative_intensity": null, "raman_active": true, "kinetic_energy": "F 100%"}, {"frequency_cm-1": 340, "symmetry": "B3g", "relative_intensity": null, "raman_active": true, "kinetic_energy": "F 100%"}, {"frequency_cm-1": 358, "symmetry": "Ag", "relative_intensity": null, "raman_active": true, "kinetic_energy": "F 100%"}, {"frequency_cm-1": 365, "symmetry": "B3u (∥ a)", "relative_intensity": 2, "raman_active": false, "kinetic_energy": "Ga 73%, F 27%"}, {"frequency_cm-1": 372, "symmetry": "B1u (∥ c)", "relative_intensity": 0, "raman_active": false, "kinetic_energy": "Ga 70%, F 30%"}, {"frequency_cm-1": 372, "symmetry": "B2u (∥ b)", "relative_intensity": 5, "raman_active": false, "kinetic_energy": "Ga 57%, F 43%"}, {"frequency_cm-1": 383, "symmetry": "B1u (∥ c)", "relative_intensity": 16, "raman_active": false, "kinetic_energy": "Ga 66%, F 34%"}, {"frequency_cm-1": 388, "symmetry": "Au", "relative_intensity": null, "raman_active": false, "kinetic_energy": "Ga 66%, F 34%"}, {"frequency_cm-1": 397, "symmetry": "B2u (∥ b)", "relative_intensity": 4, "raman_active": false, "kinetic_energy": "Ga 76%, F 24%"}, {"frequency_cm-1": 407, "symmetry": "B2u (∥ b)", "relative_intensity": 6, "raman_active": false, "kinetic_energy": "Ga 69%, F 31%"}, {"frequency_cm-1": 414, "symmetry": "B3u (∥ a)", "relative_intensity": 23, "raman_active": false, "kinetic_energy": "Ga 65%, F 35%"}, {"frequency_cm-1": 415, "symmetry": "B2g", "relative_intensity": null, "raman_active": true, "kinetic_energy": "F 100%", "motion": "stretches Ga–F"}, {"frequency_cm-1": 418, "symmetry": "B1g", "relative_intensity": null, "raman_active": true, "kinetic_energy": "F 100%", "motion": "stretches Ga–F"}, {"frequency_cm-1": 423, "symmetry": "B2g", "relative_intensity": null, "raman_active": true, "kinetic_energy": "F 100%", "motion": "stretches Ga–F"}, {"frequency_cm-1": 425, "symmetry": "B3g", "relative_intensity": null, "raman_active": true, "kinetic_energy": "F 100%", "motion": "stretches Ga–F"}, {"frequency_cm-1": 426, "symmetry": "B2u (∥ b)", "relative_intensity": 11, "raman_active": false, "kinetic_energy": "Ga 62%, F 38%"}, {"frequency_cm-1": 551, "symmetry": "Au", "relative_intensity": null, "raman_active": false, "kinetic_energy": "F 87%", "motion": "stretches Ga–F"}, {"frequency_cm-1": 552, "symmetry": "B1u (∥ c)", "relative_intensity": 0, "raman_active": false, "kinetic_energy": "F 87%", "motion": "stretches Ga–F"}, {"frequency_cm-1": 557, "symmetry": "B3u (∥ a)", "relative_intensity": 100, "raman_active": false, "kinetic_energy": "F 88%", "motion": "stretches Ga–F"}, {"frequency_cm-1": 559, "symmetry": "B2u (∥ b)", "relative_intensity": 95, "raman_active": false, "kinetic_energy": "F 88%", "motion": "stretches Ga–F"}, {"frequency_cm-1": 559, "symmetry": "Au", "relative_intensity": null, "raman_active": false, "kinetic_energy": "F 89%", "motion": "stretches Ga–F"}, {"frequency_cm-1": 561, "symmetry": "B1u (∥ c)", "relative_intensity": 2, "raman_active": false, "kinetic_energy": "F 89%", "motion": "stretches Ga–F"}, {"frequency_cm-1": 569, "symmetry": "B1u (∥ c)", "relative_intensity": 100, "raman_active": false, "kinetic_energy": "F 90%", "motion": "stretches Ga–F"}, {"frequency_cm-1": 577, "symmetry": "Au", "relative_intensity": null, "raman_active": false, "kinetic_energy": "F 89%", "motion": "stretches Ga–F"}, {"frequency_cm-1": 583, "symmetry": "B3u (∥ a)", "relative_intensity": 2, "raman_active": false, "kinetic_energy": "F 90%", "motion": "stretches Ga–F"}, {"frequency_cm-1": 591, "symmetry": "B3g", "relative_intensity": null, "raman_active": true, "kinetic_energy": "F 100%", "motion": "stretches Ga–F"}, {"frequency_cm-1": 614, "symmetry": "Ag", "relative_intensity": null, "raman_active": true, "kinetic_energy": "F 100%", "motion": "stretches Ga–F"}, {"frequency_cm-1": 618, "symmetry": "B1g", "relative_intensity": null, "raman_active": true, "kinetic_energy": "F 100%", "motion": "stretches Ga–F"}, {"frequency_cm-1": 653, "symmetry": "B3g", "relative_intensity": null, "raman_active": true, "kinetic_energy": "F 100%", "motion": "stretches Ga–F"}, {"frequency_cm-1": 656, "symmetry": "B2g", "relative_intensity": null, "raman_active": true, "kinetic_energy": "F 100%", "motion": "stretches Ga–F"}]}, "ground_state": {"method": "r²SCAN", "program": "dft", "energy_above_hull_meV_per_atom": 10, "magnetic_order": "none"}, "notes_on_the_results": {"notes": ["The second strongest line, at 569 cm⁻¹, is 100% as strong as the strongest, so a small error could make them change places.", "The Born charges, as means over directions and each element's atoms, are 3.15 for Ga and −1.05 for F. A line's dipole needn't follow from the mean Born charges, since their principal values run from −1.81 to −0.58 for F.", "The remaining notes are on the crystal's structure and ground state.", "The crystal lies 10 meV per atom above another structure of this formula, a measured one (COD 8100893) in space group R-3c."]}, "run_times": {"this_property": ["r²SCAN DFPT Γ-point phonons, permittivity and Born charges with their ground state (24 atoms, 36 k-points, further k-points of its own for the field's response): 57 s on 16 vCPUs (AMD EPYC)."]}}